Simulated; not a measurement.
{"formula": "Ba2HgO2Br2", "space_group": "C2/m", "property": "band gap", "method": {"name": "HSE06, without phonons or spin–orbit coupling, but for the values that name the coupling", "program": "dft", "known_error": "In our tests on crystals other than halides to which it gave 4 to 6 eV, HSE06 missed 14 measured band gaps by 0.4 eV on average, nearly always too narrow, and 28 edges of absorption by as much, either way."}, "notes": ["The change that spin–orbit coupling makes to the gap is from HSE06 made self-consistent with it.", "Coordinates of k are in the reciprocal axes of the conventional cell."], "values": {"band_gap_eV": 4.97, "gap_type": "indirect", "valence_top_at": "zone-boundary point k = (1, 0, 0)", "conduction_bottom_at": "Γ", "least_direct_gap_eV": 5.21, "least_direct_gap_at": "Γ", "band_gap_with_spin_orbit_eV": 4.88, "least_direct_gap_with_spin_orbit_eV": 5.14}, "structure": {"cell": {"a": 12.104, "b": 4.258, "c": 8.308, "beta": 121.99}, "sites": [["Ba", "4i", 0.192, 0, 0.7567], ["Hg", "2a", 0, 0, 0], ["O", "4i", 0.1841, 0, 0.066], ["Br", "4i", 0.4248, 0, 0.6387]], "relaxed_in": "r²SCAN+rVV10", "starting_structure": "a calculated one, made by putting other elements into a structure from the Materials Project or the Crystallography Open Database and relaxing it with the learned potential PET-OMat"}, "ground_state": {"method": "r²SCAN+rVV10", "program": "dft", "energy_above_hull_meV_per_atom": 0, "band_gap_eV": 3.94, "band_gap_with_spin_orbit_eV": 3.89, "magnetic_order": "none"}, "run_times": {"this_property": ["HSE06 single point with band energies, 2 runs (7 atoms): 7 s (24 k-points, bands at 1 k-point) and 15 s (36 k-points, bands at 5 k-points) on 16 vCPUs (Intel Xeon).", "HSE06+SOC single point with band energies (7 atoms, 24 k-points, bands at 1 k-point): 19 s on 16 vCPUs (AMD EPYC).", "Together these used 11 vCPU-minutes."]}}